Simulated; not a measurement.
{"subject": "Diffusion of one Cu adatom on Mo(110) with Ni in a quarter of its top layer", "series": ["Adatoms on Mo(110) with Ni in a quarter of its top layer, in which the adatom changes", "Cu adatoms on Mo(110), with a solute in a quarter of its top layer, in which the solute changes"], "substrate": "The cell has Mo₆₀Ni₄ and one adatom, in 10.89 × 10.89 Å at 109°, and is 22.2 Å high. It was cut from the bcc crystal (a = 3.143 Å in r²SCAN+rVV10), with close-packed rows along x, and its lowest 32 atoms are held. The added element's arrangement is a chosen model, p(2×2), and wasn't compared with others, such as mixed, clustered or misfitted ones. The clean slab was relaxed in each semilocal method, also from one random shake, which found nothing lower by over 0.02 eV. No other reconstruction was tried, whatever the real face does.", "method": {"r²SCAN+rVV10": "Plane-wave PAW in the DFT code, with a cutoff of 510 eV (the middle of a smooth one), 3 × 3 k-points centred on Γ, Gaussian smearing of 0.15 eV extrapolated to zero, and a dipole correction. Sites and saddles were run without spin, unless a test of each found a lower magnetic state. Each site and saddle is converged to 0.03 eV/Å on DFT's own forces, and each saddle's DFT curvature along its path is negative or nearly zero, unless a doubt says otherwise. Forces had an SCF tolerance of 1e-6 eV an atom, which is looser than the default. Each energy had the default, and the program's search for lower electronic states.", "PBEsol": "Converged in the same way at its own lattice constant (-0.4%), with a cutoff of 420 eV. Its points began at r²SCAN+rVV10's, and it had no search of its own for other sites or paths.", "RPBE": "Converged in the same way at its own lattice constant (+1.0%), with a cutoff of 420 eV. Its points began at r²SCAN+rVV10's, and it had no search of its own for other sites or paths.", "search": "The learned potential PET-OMat-S v1.0.0, corrected to this case's 19 r²SCAN+rVV10 points, proposed the structures. From 14 unlike places it found 2 sites and traced 5 paths between sites, and 6 exchanges with one surface atom, of which DFT followed the lowest if it came within about 0.6 eV of the hops. Every energy here is DFT's, but which sites a saddle joins, and the stability of each point in other directions, rest on that corrected potential. An exchange that DFT didn't follow can still end far below the adatom's lowest site.", "left_out": "The energies have no zero-point or thermal part, and no spin–orbit coupling. The cell is neutral, and the surface has no defects but those named."}, "known_errors": ["No measurement on a strained, capped, alloyed or partly covered metal was compared. Against 87 measured barriers on flat faces, mostly of metals, r²SCAN+rVV10's median error is 26% (0.08 eV), more often too high than too low, which misses our mark of 20%. Between cases that share an adatom or a substrate and differ by over 0.1 eV, it has the right order in 169 of 186 pairs, with a mean error of 47% of the mean difference. The measurements have errors too, and those of different laboratories sometimes differ severalfold. On the 67 that all three have, the median errors are 25% in r²SCAN+rVV10, 26% in PBEsol and 19% in RPBE.", "Against 26 measured adsorption energies of metal atoms, nearly all on metals, r²SCAN+rVV10's median error is 26% (0.53 eV; always guessing the measured median gives 15%), and it binds too strongly in 21. That misses our mark of 10%.", "A harder search from other starts, begun on another potential, was made for 24 random cases of this sort. It changed none of 31 barriers by over 0.03 eV, and 2 more had a value in only one of the searches. Rearranged structures are only met by chance, and it met one over 0.1 eV below the usual search's lowest in 1 of those cases. In one its lowest site was 1.6 eV (20%) higher.", "In 15 random cases on flat metals, two more layers with a finer k-mesh and more vacuum changed barriers by a mean of 0.01 eV (2% of their mean size) and at most 0.03 eV, and adsorption energies by a mean of 0.04 eV (1% or less of their mean size) and at most 0.14 eV. In 1 case the larger cell gave no barrier. In one more the two cells' lowest sites were unlike structures, 2.8 eV apart.", "In 11 random cases on flat metals, a wider cell changed barriers by a mean of 0.01 eV (3% of their mean size) and at most 0.07 eV, and adsorption energies by a mean of 0.04 eV (1% of their mean size) and at most 0.11 eV. In one more the two cells' lowest sites were unlike structures, 1.1 eV apart."], "meanings": "An adsorption energy is from the clean slab and the free atom, and is negative where the atom binds. A barrier for hopping is the highest saddle on the lowest route that was found from the adatom's lowest site to a copy of it, less that site's energy. A structure counts as rearranged, and not as a site, if an atom of the slab has left its place, or if the adatom lies over 2 Å below where it would touch the slab from above (by covalent radii).", "doubts": ["Some of these results are doubtful; see the notes after them."], "energies_eV": {"barrier for hopping, in the easiest direction": {"r²SCAN+rVV10": 0.564, "PBEsol": 0.548, "RPBE": 0.387}, "adsorption energy": {"r²SCAN+rVV10": -3.923, "PBEsol": -3.895, "RPBE": -3.023}}, "agreement_between_methods": ["The barrier for hopping spans 0.177 eV among these 3 methods, or 35% of their mean size.", "The adsorption energy spans 0.900 eV among these 3 methods, or 25% of their mean size.", "They agree on the sign of each energy that more than one of them gives."], "rates_per_second": {"about": "At 25, 100, 250 and 400 °C, for crossing one copy of that saddle from the site that its barrier counts from, by transition-state theory with no tunnelling or recrossing. Every method takes r²SCAN+rVV10's prefactors, which treat the adatom alone, on a held slab, as a quantum harmonic oscillator. The prefactors haven't been checked against measurements, and an error of 0.1 eV in a barrier changes a rate 49-fold at 25 °C and 5.6-fold at 400 °C.", "hopping, in the easiest direction": {"prefactor": "2.8e12, 2.8e12, 2.8e12, 2.8e12 (from vibrations of 2.4, 3.9 and 5.1 THz at the site, and 3.1 and 5.4 THz across the saddle)", "r²SCAN+rVV10": "8.2e2, 6.7e4, 1.0e7, 1.7e8", "PBEsol": "1.5e3, 1.1e5, 1.5e7, 2.2e8", "RPBE": "8.0e5, 1.7e7, 5.2e8, 3.5e9", "fastest_over_slowest": "9.8e2, 2.5e2, 51, 21"}}, "routes_in_r²SCAN+rVV10": {"barrier for hopping, in the easiest direction": "Routes of this height span the whole plane. On the corrected potential one of them has 2 moves, of 1.9 and 3.6 Å, and advances by (5.4, 0.0) Å."}, "sites_and_saddles_in_r²SCAN+rVV10": {"lowest site": {"place": "0.3 Å from a long bridge (the lattice's own site)", "nearest_neighbours_A": "1 Ni at 2.33, 1 Mo at 2.54, 2 Mo at 2.72", "height_over_the_clean_slab's_outermost_atom_A": 1.6, "most_displaced_atom_of_the_slab": "Ni, by 0.20 Å", "adatom's_Bader_charge_e": -0.25, "adatom's_Hirshfeld_moment_muB": 0.0, "change_in_the_work_function_eV": -0.04, "atoms_around_the_adatom_A": "Cu 0.00 0.00 0.00; Ni 0.85 1.21 -1.80; Mo -1.14 -1.61 -1.60; Mo 1.61 -1.53 -1.57; Mo -1.98 1.01 -1.57; Mo -0.19 -0.27 -3.70; Mo 3.47 1.01 -1.59; Mo -0.21 3.61 -1.59"}, "saddle of the hop": {"energy_over_the_lowest_site_eV": 0.564, "place": "a short bridge", "nearest_neighbours_A": "1 Mo at 2.46, 1 Mo at 2.51", "height_over_the_clean_slab's_outermost_atom_A": 2.0, "most_displaced_atom_of_the_slab": "Mo, by 0.09 Å", "adatom's_Bader_charge_e": -0.25, "adatom's_Hirshfeld_moment_muB": 0.0, "change_in_the_work_function_eV": -0.15, "adatom's_rough_share_of_the_motion_along_the_path": 0.98, "atoms_around_the_adatom_A": "Cu 0.00 0.00 0.00; Mo 0.39 -1.31 -2.04; Mo -0.60 1.40 -1.99; Mo -2.36 -1.18 -1.98; Ni 2.13 1.35 -2.16; Mo 3.05 -1.21 -1.98; Ni -3.30 1.34 -2.18"}, "other site 1": {"energy_over_the_lowest_site_eV": 0.261, "place": "a threefold site", "nearest_neighbours_A": "1 Ni at 2.37, 2 Mo at 2.52", "height_over_the_clean_slab's_outermost_atom_A": 1.68, "most_displaced_atom_of_the_slab": "Mo, by 0.11 Å", "adatom's_Bader_charge_e": -0.23, "adatom's_Hirshfeld_moment_muB": 0.0, "change_in_the_work_function_eV": -0.05, "atoms_around_the_adatom_A": "Cu 0.00 0.00 0.00; Ni -1.22 0.86 -1.85; Mo 1.67 0.87 -1.68; Mo -0.27 -1.86 -1.68; Mo 2.50 -1.77 -1.68; Mo 0.63 -0.45 -3.73; Mo 0.68 3.36 -1.70; Mo -2.95 -1.76 -1.70"}}, "clean_surface": {"work_function_eV": {"r²SCAN+rVV10": 4.52, "PBEsol": 4.51, "RPBE": 4.25}, "top_layer's_d_band_centre_from_the_Fermi_level_eV": {"r²SCAN+rVV10": {"Mo": -0.2, "Ni": -1.55}}}, "free_atom": {"moment_muB": {"r²SCAN+rVV10": 1.0, "PBEsol": 1.0, "RPBE": 1.0}}, "notes_on_the_results": {"doubts": ["For the lowest site, saddle of the hop, other site 1 and clean slab, the program warned in r²SCAN+rVV10 that it couldn't rule out a lower magnetic state."]}, "run_times": ["r²SCAN+rVV10 relaxation of a bulk metal in the DFT code (1 atoms): 9 s on 8 vCPUs (AMD EPYC).", "r²SCAN+rVV10 relaxation of a clean slab (64 atoms): 1,692 s on 16 vCPUs (AMD EPYC).", "search for sites and paths on the learned potential PET-OMat-S v1.0.0 (65 atoms): 263 s on 8 vCPUs (Intel Xeon).", "r²SCAN+rVV10 single points that steer the search in the DFT code, 4 runs (65 atoms): 52 to 491 s each on 16 vCPUs (AMD EPYC, Intel Xeon).", "search for sites and paths on the learned potential PET-OMat-S v1.0.0, corrected to the DFT points so far, 2 runs (65 atoms): 306 to 368 s each on 8 vCPUs (AMD EPYC, Intel Xeon).", "r²SCAN+rVV10 points that settle a minimum, and its search for lower states, in the DFT code, 2 runs (65 atoms): 1,212 to 1,259 s each on 16 vCPUs (AMD EPYC).", "r²SCAN+rVV10 points that settle a saddle, and its search for lower states, in the DFT code (65 atoms): 1,422 s on 16 vCPUs (AMD EPYC).", "r²SCAN+rVV10 single point of a clean slab, with the search for lower states, in the DFT code (64 atoms): 2,186 s on 16 vCPUs (AMD EPYC).", "r²SCAN+rVV10 states of a free atom in the DFT code (1 atoms): 30 s on 8 vCPUs (AMD EPYC).", "r²SCAN+rVV10 single points for the adatom's vibrations in the DFT code, 2 runs (65 atoms): 362 to 500 s each on 16 vCPUs (Intel Xeon).", "PBEsol relaxation of a bulk metal in the DFT code (1 atoms): 7 s on 8 vCPUs (AMD EPYC).", "PBEsol relaxation of a clean slab, 2 runs (64 atoms): 29 to 303 s each on 16 vCPUs (AMD EPYC).", "PBEsol single point of a clean slab, with the search for lower states, in the DFT code (64 atoms): 306 s on 16 vCPUs (Intel Xeon).", "PBEsol states of a free atom in the DFT code (1 atoms): 11 s on 8 vCPUs (AMD EPYC).", "PBEsol points that settle a minimum, and its search for lower states, in the DFT code, 2 runs (65 atoms): 524 to 563 s each on 16 vCPUs (AMD EPYC).", "PBEsol points that settle a saddle, and its search for lower states, in the DFT code (65 atoms): 897 s on 16 vCPUs (Intel Xeon).", "RPBE relaxation of a bulk metal in the DFT code (1 atoms): 7 s on 8 vCPUs (AMD EPYC).", "RPBE relaxation of a clean slab, 2 runs (64 atoms): 31 to 473 s each on 16 vCPUs (AMD EPYC).", "RPBE single point of a clean slab, with the search for lower states, in the DFT code (64 atoms): 425 s on 16 vCPUs (AMD EPYC).", "RPBE states of a free atom in the DFT code (1 atoms): 11 s on 8 vCPUs (AMD EPYC).", "RPBE points that settle a minimum, and its search for lower states, in the DFT code, 2 runs (65 atoms): 355 to 534 s each on 16 vCPUs (AMD EPYC, AMD EPYC 9755).", "RPBE points that settle a saddle, and its search for lower states, in the DFT code (65 atoms): 290 s on 16 vCPUs (AMD EPYC)."]}